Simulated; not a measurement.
{"material": "amorphous Zr₆₁Si₃₉ oxide", "nominal_atomic_percent": {"O": 66.67, "Si": 13.0, "Zr": 20.33}, "how_its_cells_were_made": "The learned potential PET-MAD-S 1.6 cooled 6 melts of about 100 atoms (starting temperature 4000 K) at 87 to 89 K/ps, with its pressure corrected to DFT's, to 45% of their starting temperature, and then to 300 K in a few ps. VASP, in r²SCAN+rVV10 without spin, then relaxed each glass's atoms and volume at 0 K. Springs kept the hot anions from pairing. So fast a quench leaves more disorder than a real glass has, and the composition may really crystallise or unmix.", "cell": "Number 4 of 6. One cell's values scatter about the glass's.", "atoms_in_the_cell": {"O": 66, "Si": 13, "Zr": 20}, "structure": {"method": "A learned potential's quench, last relaxed in r²SCAN+rVV10 by our DFT code.", "cubic_cell_side_angstrom": 10.884, "positions_angstrom": {"O": [[6.39, 1.51, 7.2], [8.75, 1.63, 10.33], [3.68, 9.14, 9.85], [10.03, 6.37, 0.58], [5.73, 3.51, 5.58], [1.87, 8.6, 8.12], [2.92, 2.63, 9.61], [5.55, 5.01, 1.89], [9.79, 5.56, 5.65], [1.03, 4.55, 7.88], [2.27, 3.86, 5.64], [5.34, 8.02, 3.92], [5.33, 10.24, 8.57], [8.91, 3.88, 0.82], [10.06, 9.48, 7.48], [7.26, 0.18, 1.37], [2.7, 0.48, 1.05], [5.75, 6.03, 6.22], [6.47, 3.74, 8.18], [1.13, 9.81, 2.93], [6.37, 8.02, 8.09], [7.13, 5.33, 4.16], [5.15, 0.91, 10.57], [9.41, 3.65, 8.94], [10.5, 2.48, 5.24], [1.86, 6.69, 9.8], [1.58, 5.89, 2.0], [7.82, 10.41, 8.01], [10.87, 3.55, 3.13], [4.32, 5.28, 4.17], [2.83, 0.46, 7.76], [10.87, 7.9, 4.32], [10.72, 1.47, 0.98], [10.28, 1.06, 7.95], [0.72, 3.86, 10.67], [4.06, 9.86, 2.66], [9.32, 5.57, 3.0], [6.78, 2.61, 0.84], [4.07, 7.33, 1.75], [8.56, 8.29, 9.92], [1.09, 0.42, 9.79], [2.71, 1.05, 3.72], [9.68, 0.79, 3.32], [4.72, 7.03, 9.42], [1.76, 9.07, 5.75], [2.58, 3.44, 2.62], [10.25, 6.94, 8.39], [6.06, 8.67, 10.76], [4.95, 1.33, 2.27], [0.56, 0.27, 5.45], [7.96, 7.94, 5.85], [6.02, 10.12, 6.01], [6.61, 5.19, 10.2], [7.97, 5.99, 7.92], [8.25, 3.38, 6.3], [1.35, 8.89, 10.76], [2.68, 7.89, 3.81], [4.06, 8.13, 6.75], [8.04, 3.06, 3.13], [8.34, 8.56, 2.94], [8.85, 0.41, 5.81], [3.57, 4.92, 7.91], [9.89, 9.43, 0.76], [2.01, 6.45, 6.37], [3.75, 5.11, 0.23], [7.29, 6.87, 1.33]], "Si": [[1.33, 8.75, 4.12], [10.08, 0.93, 4.87], [2.29, 4.91, 6.86], [6.31, 10.81, 7.41], [6.75, 3.0, 6.73], [2.37, 8.21, 9.69], [5.69, 5.02, 4.93], [3.56, 0.5, 2.47], [5.28, 8.72, 9.3], [4.04, 8.31, 3.03], [5.96, 1.2, 1.02], [2.5, 7.94, 6.69], [9.22, 10.88, 7.34]], "Zr": [[0.72, 10.51, 1.09], [2.46, 4.57, 9.75], [5.47, 6.56, 0.46], [7.89, 8.9, 1.04], [1.64, 2.69, 4.15], [10.68, 2.09, 9.87], [8.76, 1.76, 1.71], [8.49, 8.01, 7.93], [5.9, 5.77, 8.25], [9.25, 3.95, 4.5], [7.49, 4.89, 2.08], [9.04, 7.26, 4.21], [0.05, 4.83, 1.53], [7.69, 3.41, 9.96], [3.43, 5.16, 2.34], [1.15, 10.6, 7.33], [9.85, 5.12, 7.6], [3.29, 0.75, 9.76], [10.51, 7.73, 10.32], [5.87, 8.18, 5.78]]}}, "density": {"method": "The volume that VASP's r²SCAN+rVV10 gave after the learned potential's quench.", "known_error": "It was 4% from the measured density (root mean square) in 45 oxide glasses and dense films.", "g_per_cm3": 4.18}, "thermal_conductivity": {"method": "Calculated by the harmonic theory of Allen and Feldman, in r²SCAN+rVV10 without spin, by our plane-wave PAW DFT code. That relaxed the cell's atoms again at its volume, to 0.003 eV/Å, and found its force constants by perturbation theory, at 500 eV and Γ. They were interpolated to 4×4×4 wavevectors, with the long-ranged forces of the Born charges. A mode's diffusivity sums its couplings to the others by the heat flux, and we gave that sum's delta function a Gaussian's standard deviation of 1.3 meV, which is four spacings of the lower half of the modes. The modes have Bose–Einstein statistics, and the structure is frozen at every temperature. Anharmonicity, the long free paths of sound waves, any electrons' heat and a film's interfaces are left out.", "known_error": "It usually reads low, and it failed its check on films. For about 55 bulk oxide glasses at room temperature, it gave a median 0.8 of the measured value, and 0.65 to 1.1 for eight in ten. About a quarter of those were measured as diffusivities, which we multiplied by our own heat capacities. For 19 oxide and nitride films the median was 0.8 too, but that range was 0.5 to 1.6, and it predicted the changes between one laboratory's films no better than assuming none. In–Zn and In–Ga–Zn oxides read 0.45 to 0.75, and no oxide of Hf or Zr could be checked. Other temperatures are nearly unchecked, and the cold values can be much lower still, as Si₃N₄'s was at 100 K.", "at_300_k_w_per_m_k": 0.839, "along_x_y_and_z_at_300_k_w_per_m_k": [0.854, 0.798, 0.866], "by_temperature_w_per_m_k": {"100 K": 0.415, "150 K": 0.577, "200 K": 0.693, "250 K": 0.777, "300 K": 0.839, "400 K": 0.92, "500 K": 0.969, "600 K": 0.999}}, "dielectric_response": {"method": "Perturbation theory in r²SCAN+rVV10 by our DFT code, on a shifted 2×2×2 mesh, with the ions' part from the harmonic modes at Γ. One soft mode can dominate that part in a cell.", "known_error": "These weren't themselves checked against measurements. In 356 oxide cells both constants were a median 2% above those of a method in VASP, whose static constant erred by about 25% against measured oxides. That one was 1.6 to 1.8 times too high for five of nine films with much La or Zr, and only 0.4 to 0.6 of the four highest measured constants, those of Nb₂O₅, SrTa₂O₆, LaLuO₃ and a bismuth borate.", "electronic_dielectric_constant": 3.59, "static_dielectric_constant": 13.1, "mean_born_charges_e": {"O": -2.19, "Si": 3.65, "Zr": 4.85}}, "run_times": ["r²SCAN+rVV10 relaxation, perturbation theory with a field and Allen–Feldman sums in our DFT code (99 atoms): 508 s on 16 vCPUs (AMD EPYC)."]}